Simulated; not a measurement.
{"formula": "TiS2Cl2", "space_group": "C2/m", "property": "Bader charges", "method": {"name": "r²SCAN+rVV10, with Bader's analysis of the density", "program": "our DFT code", "known_error": "In our tests on over 100 crystals, our DFT code's and VASP's mean charges of an element differed by 0.01 e in the median, and by about 0.3 e at most, in perchlorates, where our DFT code's match a calculation with all the electrons."}, "notes": ["A Bader charge is not an oxidation state: in a salt it's usually smaller, and in an alloy it also counts how the atoms share the space.", "Our own script averages the atoms' charges, and gives any maximum of the density on a bond between two like atoms of a non-metal or metalloid to those atoms."], "caution": "The crystal's structure or ground state is in some doubt; see the notes after the results.", "structure": {"cell": {"a": 6.213, "b": 11.277, "c": 6.584, "beta": 113.09}, "sites": [["Ti", "4g", 0, 0.1434, 0], ["S", "4i", 0.1448, 0, 0.3176], ["S", "4i", 0.324, 0, 0.1199], ["Cl", "8j", 0.2718, 0.2874, 0.2338]], "relaxed_in": "r²SCAN+rVV10", "starting_structure": "a calculated one from the Alexandria database"}, "values": {"mean_charges_e": {"Ti": 1.88, "S": -0.34, "Cl": -0.6}, "mean_basin_volumes_Å3": {"Ti": 8.7, "S": 23.4, "Cl": 25.3}}, "ground_state": {"method": "r²SCAN+rVV10", "program": "our DFT code", "energy_above_hull_meV_per_atom": 9, "magnetic_order": "none"}, "notes_on_the_results": {"notes": ["The remaining notes are on the crystal's structure and ground state.", "At its size, the gap in r²SCAN+rVV10 is typically 20 to 40% too narrow, by our tests, and can be under half the real one."]}, "run_times": {"this_property": ["Our DFT code, r²SCAN+rVV10 single point with Bader charges (10 atoms, 192 k-points): 7 s on 16 vCPUs (Intel Xeon)."]}}